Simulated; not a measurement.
{"formula": "Na2S", "space_group": "Fm-3m", "property": "relaxed structure and ground state", "method": {"name": "RPBE", "program": "dft", "in_general": "The crystal is relaxed with density functional theory in a plane-wave PAW code, using RPBE, a GGA functional, with spin. DFT starts from a learned potential's guess (PET-MAD or PET-OMat) where that lies near the starting structure, and from the starting structure too where the guess goes far. A few collinear magnetic orders are tried wherever a moment survives, and the relaxation keeps the starting symmetry unless such an order lowers it. All this is at 0 K, for perfectly ordered crystals, without zero-point energy, spin–orbit coupling, a Hubbard U or long-range dispersion forces."}, "structure": {"cell": {"a": 6.676}, "sites": [["Na", "8c", 0.25, 0.25, 0.25], ["S", "4a", 0, 0, 0]], "relaxed_in": "RPBE", "starting_structure": "a measured one from the Crystallography Open Database", "before_relaxation": {"space_group": "Fm-3m", "cell": {"a": 6.547}, "sites": [["Na", "8c", 0.25, 0.25, 0.25], ["S", "4a", 0, 0, 0]]}}, "values": {"volume_Å3_per_atom": 24.8, "density_g_per_cm3": 1.74, "formation_energy_eV_per_atom": -1.046, "band_gap_eV": 2.51, "least_direct_gap_eV": 2.51, "magnetic_order": "none"}, "measured": ["Measured at an unlisted temperature: a = 6.547 Å (Bonneau et al., Inorganic Chemistry 31, 2127, 1992; COD 4344366). The relaxed volume is 6.0% larger."], "notes_on_the_results": {"notes": ["Relaxed Na₂S: space group Fm-3m, 3 atoms in the primitive cell, 24.80 Å³ per atom, 1.74 g/cm³", "Neighbours: Na has 4 S at 2.89 Å [NaS₄ tetrahedron]. S has 8 Na at 2.89 Å [SNa₈ cube]. The shortest Na–Na distance is 3.34 Å.", "Formation energy: −1.046 eV per atom, from bcc Na (space group Im-3m) and orthorhombic S₈ (space group Fddd).", "Magnetism: no moments survive from a start with parallel spins.", "Band gap (RPBE): 2.51 eV, direct, at Γ."]}, "run_times": {"this_calculation": ["RPBE single point, 2 runs (3 atoms): 1 s (5×5×5 k-mesh, spin-polarised) and 1 s (8×8×8 k-mesh) on 4 vCPUs (AMD EPYC).", "RPBE relaxation (3 atoms, 5×5×5 k-mesh, 5 steps): 2 s on 4 vCPUs (AMD EPYC).", "RPBE single point with band energies, 2 runs (3 atoms, 5×5×5 k-mesh): 1 s (bands at 47 k-points) and 1 s (bands at 9 k-points) on 4 vCPUs (AMD EPYC).", "Together these used 24 vCPU-seconds."]}}